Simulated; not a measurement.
{"formula": "IrPtZn4Si2", "space_group": "P-6m2", "property": "plasma frequency and Fermi velocity", "method": {"name": "r²SCAN", "program": "The DFT code and BoltzTraP2 26.3.1", "known_error": "In our tests on 28 metals, its plasma frequencies missed the measured ones by 13% in the median and were mostly too high, most of all in the magnets Fe and FeSn, at 1.7 and 2.6 times the measured."}, "notes": ["BoltzTraP2 interpolated the bands from 150 irreducible k-points. The sums over the Fermi surface are at 300 K, without spin–orbit coupling. The plasma frequency is Drude's, unscreened. All electrons are taken to have one mean free path λ, which isn't calculated. Correlations that make electrons heavier are left out."], "values": {"plasma_frequency_eV": 5.17, "rms_fermi_velocity_1e5_m_per_s": 10.4, "resistivity_times_mean_free_path_1e-16_ohm_m2": 21.1, "lowest_plasma_frequency_eV": 1.67, "highest_plasma_frequency_eV": 6.22, "resistivity_times_mean_free_path_along_best_axis_1e-16_ohm_m2": 14.8, "resistivity_times_mean_free_path_along_worst_axis_1e-16_ohm_m2": 134}, "structure": {"cell": {"a": 4.104, "c": 8.134}, "sites": [["Ir", "1a", 0, 0, 0], ["Pt", "1d", "1/3", "2/3", 0.5], ["Zn", "2g", 0, 0, 0.3226], ["Zn", "2h", "1/3", "2/3", 0.1689], ["Si", "1e", "2/3", "1/3", 0], ["Si", "1f", "2/3", "1/3", 0.5]], "relaxed_in": "r²SCAN", "starting_structure": "a calculated one from the Open Quantum Materials Database"}, "ground_state": {"method": "r²SCAN", "program": "dft", "energy_above_hull_meV_per_atom": 34, "magnetic_order": "none"}, "notes_on_the_results": {"notes": ["The plasma frequency is 6.22 eV in the ab plane and 1.67 along c, with a root mean square of 5.17. On their own k-mesh, these sums have 0.14 states per eV and atom at the Fermi level.", "The resistivity times λ is 14.8 × 10⁻¹⁶ Ω m² in the ab plane and 134 along c, with a harmonic mean of 21.1."]}, "run_times": {"this_property": ["r²SCAN single point with band energies, 2 runs (8 atoms, 500 k-points): 15 s (bands at 64 k-points) and 28 s (bands at 150 k-points) on 4 vCPUs (AMD EPYC).", "r²SCAN single point with band energies (8 atoms, 500 k-points, bands at 320 k-points): 15 s on 16 vCPUs (AMD EPYC).", "BoltzTraP2, band interpolation and Boltzmann transport, 2 runs (8 atoms, 5 bands): 8 s (64 irreducible k-points) and 9 s (150 irreducible k-points) on 4 vCPUs (Intel Xeon).", "Together these used 8.0 vCPU-minutes."]}}